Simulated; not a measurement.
{"formula": "CuZnSeS", "space_group": "R3m", "property": "optical response and colour of a metal", "method": {"name": "r²SCAN", "program": "dft", "known_error": "In our tests on 21 metals, its reflectance near 633 nm missed the measured one by 4 percentage points in the median, but by 19 to 28 in copper, TiN and AuAl₂, and in an earlier test by 38 in VN."}, "notes": ["The spectrum is that of independent particles, without local fields or spin–orbit coupling. The free electrons' damping isn't calculated, but taken as 0.1 eV. The transitions between bands are smeared by 0.1 eV, and their lifetimes, which would smooth peaks and dips, are left out.", "A reflectance is a flat surface's at normal incidence, and the colour is that of its mirror reflection in daylight. They and ε are means over polarisations. The film is free-standing and has that mean ε, and the sunlight is AM1.5G. The sphere is far smaller than the wavelength, and a value for a range is a mean over photon energy. The dip is the lowest clear local minimum from 390 to 750 nm, and its place is only rough.", "r²SCAN puts the filled d bands of Cu too high, so any transitions from them begin too low, in a true metal by some tenths of an eV.", "The lowest plasmon is taken as the first energy at which ε₁ rises through zero with an ε₂ under 2, or under 5 if that zero is sharp. The strongest peak of energy loss can lie far higher."], "structure": {"cell": {"a": 3.815, "c": 18.866}, "sites": [["Cu", "3a", 0, 0, 0], ["Zn", "3a", 0, 0, 0.487], ["Se", "3a", 0, 0, 0.8715], ["S", "3a", 0, 0, 0.3651]], "relaxed_in": "r²SCAN", "starting_structure": "a calculated one from the Alexandria database"}, "values": {"unscreened_plasma_energy_of_free_electrons_eV": 3.66, "least_unscreened_plasma_energy_over_polarisations_eV": 3.27, "polarisation_of_plasmon_and_onset": "across c", "lowest_plasmon_eV": 1.95, "interband_onset_eV": null, "width_of_clear_window_above_plasmon_eV": 2.05, "reflectance_percent": {"450 nm": 9, "550 nm": 4, "633 nm": 11, "650 nm": 20}, "permittivity_at_633_nm": {"ε1": 0.29, "ε2": 0.8}, "dip_in_reflectance": {"wavelength_nm": 560, "reflectance_percent": 4}, "interband_ε2": {"0.5 eV": 36, "0.75 eV": 17, "1 eV": 4.8, "1.25 eV": 2.0, "1.5 eV": 1.0, "2 eV": 0.66, "3 eV": 1.0, "5 eV": 3.5}, "colour_CIELAB": {"L*": 29, "a*": 18, "b*": -12, "C*": 21}, "sunlight_absorbed_by_an_opaque_piece_percent": 52, "daylight_through_a_10_nm_film_percent": 90, "width_of_hyperbolic_range_eV": 0.0, "absorption_of_a_small_sphere_in_water_um2_per_um3": {"400 to 700 nm": 8.6, "700 to 1350 nm": 38}, "mean_interband_ε2_from_800_to_2500_nm": 10}, "ground_state": {"method": "r²SCAN", "program": "dft", "energy_above_hull_meV_per_atom": 82, "magnetic_order": "none"}, "notes_on_the_results": {"notes": ["The free electrons' plasma energy is 3.66 eV (3.8 across c and 3.3 along c). The plasmon is given for light polarised across c, where the crystal conducts best. With the transitions between bands, the lowest plasmon lies at 1.95 eV, where that polarisation's ε₁ rises through zero and ε₂, with the free electrons' part, is 0.93. By axis, the lowest plasmons are: 1.95 eV across c and 1.87 eV along c.", "Up to 8 eV, the mean ε₂ of the transitions between bands has local peaks of 1.1 at 2.9 eV, 11 at 5.9 eV and 8.4 at 7.6 eV. For light polarised across c, the ε₂ of the transitions between bands is already over 1 at 0.3 eV, the lowest energy that is looked at, so no onset is given. But it falls under 1 higher up. Counting only energies below 5 eV, it stays there longest from 1.54 eV, and that stretch ends at 4.00 eV. It stays under 1 from the plasmon up to 4.00 eV, which is a clear window of 2.05 eV.", "At 633 nm, by axis, ε is 0.06 + 0.93i across c and 0.76 + 0.53i along c. Depending on the polarisation, it reflects 16% across c and 2% along c, a contrast of 13 points by the unrounded values.", "Between 0.5 and 5 eV, a small sphere of it in water absorbs with its most prominent peak at 1.60 eV, where its cross-section for each volume is 120 μm² per μm³ and ε is −3.5 + 1.2i for the polarisation that absorbs most. The sphere's plasmon needs ε₁ near −3.5 and a small ε₂.", "From 1.88 eV to 1.95 eV, ε₁ is negative for one polarisation and positive for another. But to count as hyperbolic it has to be larger in size than ε₂ in both, and no such range is 0.05 eV wide. Within that stretch it comes nearest at 1.90 eV, where ε is −0.36 + 0.91i across c and 0.26 + 0.53i along c."]}, "run_times": {"this_property": ["r²SCAN single point with independent-particle optics (4 atoms, 864 k-points, 51 bands, k·p interpolation between the k-points): 78 s on 4 vCPUs (Intel Xeon)."]}}